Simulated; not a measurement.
{"formula": "K5CuAs2", "space_group": "R-3m", "property": "refractive index and optical absorption", "method": {"name": "r²SCAN+rVV10 by independent particles, moved to HSE06's gap, without excitons, local fields, phonons or spin–orbit coupling", "program": "dft", "known_error": "In our tests on 54 crystals with direct gaps over 1.2 eV, it missed the refractive index measured below the gap by 3% on average, while Abbe numbers were about a quarter too high, and absorption near the edge was often only half the measured."}, "notes": ["The onsets share the error of HSE06's gap. In our tests on 80 compounds of Cu or Ag, HSE06 missed the measured gap by 0.35 eV on average, and was usually too narrow.", "The remaining notes are on the crystal's structure and ground state.", "The gap in r²SCAN+rVV10 is typically 20 to 30% too narrow, by our tests."], "caution": "Some of these results are doubtful; see the notes after them.", "structure": {"cell": {"a": 5.641, "c": 26.209}, "sites": [["K", "3a", 0, 0, 0], ["K", "6c", 0, 0, 0.1359], ["K", "6c", 0, 0, 0.2831], ["Cu", "3b", 0, 0, 0.5], ["As", "6c", 0, 0, 0.4122]], "relaxed_in": "r²SCAN+rVV10", "starting_structure": "a calculated one from the Alexandria database"}, "values": {"refractive_index_at_long_wavelengths": 2.42, "electronic_permittivity": 5.86, "refractive_index_at_589_nm": 2.92, "refractive_index_at_589_nm_by_polarisation": {"across c": 2.65, "along c": 3.4}, "birefringence_at_long_wavelengths": 0.382, "birefringence_at_589_nm": 0.748, "abbe_number": null, "onset_of_direct_absorption_at_1_per_μm_eV": 2.14, "onset_above_band_gap_eV": 0.68, "onset_of_direct_absorption_at_10_per_μm_eV": 2.53, "direct_absorption_at_589_nm_per_μm": 0.91, "efficiency_of_an_ideal_solar_cell_0.5_μm_thick_by_direct_absorption_percent": 15.7}, "ground_state": {"method": "r²SCAN+rVV10", "program": "dft", "energy_above_hull_meV_per_atom": 0, "magnetic_order": "none"}, "notes_on_the_results": {"notes": ["Every transition is moved up by 0.28 eV, which makes the least direct gap 1.62 eV, as in HSE06. The band gap in HSE06 is 1.46 eV, and without phonons nothing is absorbed between the two.", "The transition across r²SCAN+rVV10's least direct gap, at Γ, is forbidden or nearly so: its Kane energy 2|p|²/m is under 0.01 eV. The first transition at that point whose mean Kane energy is 1 eV or more lies 0.68 eV higher.", "Direct absorption that is under 1 per μm, but can still matter in a thick piece, begins at the least direct gap of 1.62 eV.", "Some polarisation reaches 1 per μm at 2.03 eV, and at 2.28 eV all of them do, a spread of 0.25 eV. By axis, it is first reached at 2.03 eV across c and 2.28 eV along c.", "Up to 9 eV, the mean ε₂, smoothed by 0.1 eV, has peaks of 8.2 at 3.7 eV and 8.2 at 4.4 eV.", "Light of 589 nm lies above the direct gap, so the index there is the real part of a complex one, which we haven't tested and which can change fast with the wavelength. The mean index rises by 0.9374 from 656 to 486 nm, for an Abbe number of 2.1, which doesn't count, since the crystal absorbs at or near those wavelengths.", "Sunlight (AM1.5G) offers 30.5 mA/cm² above the band gap of 1.46 eV, of which a film 500 nm thick on a mirror, with no reflection at its front, absorbs 14.9 by direct transitions. With only the radiative loss of a perfect absorber with that gap, a film's efficiency would be 15.7%.", "Spin–orbit coupling, which is left out, narrows the band gap by 0.07 eV, and may move the onsets by as much."]}, "run_times": {"this_property": ["HSE06 single point with band energies (8 atoms, 64 k-points, bands at 2 k-points): 26 s on 16 vCPUs (Intel Xeon).", "r²SCAN+rVV10 single point with independent-particle optics (8 atoms, 108 k-points, 90 bands, k·p interpolation between the k-points): 36 s on 4 vCPUs (Intel Xeon).", "r²SCAN+rVV10 single point with independent-particle optics (8 atoms, 108 k-points, 1 k-point for the optics, 14 empty bands): 25 s on 4 vCPUs (Intel Xeon).", "Together these used 11 vCPU-minutes."]}}